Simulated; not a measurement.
{"step": "SiH2I2* → SiHI2* + H*", "face": "CoSi(100)", "about": "Part of a network of reactions for the thermal atomic layer deposition of CoSi on itself. The slab was cut from the crystal at rev-vdW-DF2's lattice (a = 4.419 Å), and is 7.5 Å thick, with its lowest 50% of atoms held and Co and Si outermost. In rev-vdW-DF2 it had the lowest surface energy, by only 1 to 3%, of 29 endings of 6 low-index faces that aren't polar, each in its smallest cell, at chemical potentials midway between those of the film's equilibria with its two neighbouring solids. In rev-vdW-DF2's tests of this slab with Cl, CO and an adatom, a finer k-mesh than the energies' moved an energy of adsorption by up to 0.008 eV (0.5%), a wider cell (where the site was the same) by 0.005 eV (0.3%), and more held layers by 0.01 eV (0.7%), where the percentages are of those energies' mean size. The clean slab has no moment in rev-vdW-DF2, but r²SCAN+rVV10 has a magnetic state that is 20 meV an atom lower, which isn't used.", "method": "Plane-wave PAW DFT in our DFT code. rev-vdW-DF2 made the structures and vibrations, from starts that learned potentials proposed, and r²SCAN+rVV10, optB88-vdW and RPBE are single points on those structures. optB88-vdW is close kin to rev-vdW-DF2, so their agreement shows little, and RPBE has no dispersion, so it binds large fragments too weakly. A star marks what is adsorbed. Each fragment is alone in its cell on a clean face, where a film that grows is crowded and rough. Energies are electronic, with no zero-point energy unless they say so. The slab is Co48Si48, with its lowest 48 atoms held, in a cell of 1.17 nm² by 25 Å, with a dipole correction. Its k-mesh is 2×2 shifted for structures and 3×3 for energies, which are extrapolated from a Gaussian smearing of 0.2 eV. Each energy had a search for lower electronic states. rev-vdW-DF2's also tested for a magnet, and the other methods have spin only where it found one. Wavenumbers are with the slab held still, so by the reduced mass the stretch of a bond to one of its atoms is too low, by up to about half where that atom is much the lighter. Reactants and products are each at their lowest found, and apart, from runs that aren't among those timed here. For a metal complex that any cycle doses, a whole silane, H2, O2, O3 and N2O, that is only among the forms in which it lands from the gas. Free molecules and solids were relaxed in rev-vdW-DF2 too, in cells and meshes of their own, and each method has one cutoff for them and the slab. Atoms count as bonded within 1.22 times the sum of their covalent radii plus 0.1 Å, and hollows of different stacking aren't told apart.", "search": "The learned potential PET-MAD began 18 scans and 40 guesses with the bonds half made, and refined the lowest, which it also tried at 24 other places. Another learned potential climbed from 32 copies of the lowest tops. DFT tried 2 of the lowest paths, and a lower one may exist. Moves between sites and conformers are taken to be faster than the step. One calculator jumped between all these structures, which is the likely cause of any warning on its trajectory's energy.", "known_errors": ["Against 15 barriers of small molecules on Ru, Rh, Ir and NiAl, derived from measurements (three are those of functionals that match molecular beams, one of them RPBE), the mean absolute error was 0.41 eV (46% of the mean size) in rev-vdW-DF2, 0.50 (55%) in r²SCAN+rVV10, 0.35 (39%) in optB88-vdW and 0.16 (18%) in RPBE. On average rev-vdW-DF2 put the 7 from the gas 0.56 eV (77%) too low, the 5 splittings on the surface 0.29 eV (31%) too low and the 3 recombinations 0.28 eV (22%) too high. In rev-vdW-DF2, 29 differences between them of over 0.2 eV (0.87 on average) were 58% off, and 86% had the right sign. So rev-vdW-DF2 missed our pass mark (0.2 eV and 25%, with differences under 50% off and 85% right in sign). RPBE met it. Trends between faces are barely tested. No measured case had a halogen, a precursor or a large ligand, or was on Mo or a silicide.", "A random 162 steps were searched again on PET-MAD alone, about three times as hard and from another seed. In rev-vdW-DF2 its top was over 0.1 eV lower (about 14% of a typical barrier) in 24, and that much higher in 11. Only 10 of the lower ones were converged saddles that lead to the products, and those were at most 0.5 eV lower.", "As a test of the program alone, VASP made r²SCAN+rVV10 single points on the same structures for 1099 steps of smaller fragments without spin. Its barriers differed from our DFT code's by a mean 0.004 eV (0.6% of their mean size), and by at most 0.03."], "outcome": "The top is a saddle that was converged on DFT's forces, with a negative curvature along its mode. DFT relaxations from its two sides gave the structures before and after it. Those could stop at 0.05 eV/Å, so either may be a shelf and no true minimum. The Si–H distance is already 2.03 Å in the minimum before this saddle, which is past what counts as a bond. ", "top_above_the_reactants_eV": {"rev-vdW-DF2": 0.61, "r²SCAN+rVV10": 0.73, "optB88-vdW": 0.56, "RPBE": 0.61, "range": "0.17 eV, 27% of their mean size (0.17 eV without RPBE)"}, "top_above_the_free_molecule_eV": {"rev-vdW-DF2": -1.89, "r²SCAN+rVV10": -2.0, "optB88-vdW": -1.84, "RPBE": -0.61, "range": "1.39 eV, 88% of their mean size (0.16 eV without RPBE)", "signs": "agree"}, "reaction_energy_eV": {"rev-vdW-DF2": -0.23, "r²SCAN+rVV10": -0.28, "optB88-vdW": -0.1, "RPBE": -0.15, "range": "0.18 eV, 95% of their mean size (0.18 eV without RPBE)", "signs": "agree"}, "rates": {"about": "By transition-state theory, at kT/h over the highest in free energy of the top and the two sides, with no tunnelling, diffusion or count of equivalent paths. Where two fragments meet, a constant is per site, and is to be multiplied by both coverages. The adsorbate's atoms vibrate harmonically on a rigid slab, with imaginary modes and those under 50 cm⁻¹ raised to that, which understates the entropy of what is loosely bound.", "°C": [200, 300, 400], "forward": {"rev-vdW-DF2_zero_point_change_to_the_top_eV": -0.04, "rev-vdW-DF2_prefactor_over_the_top_at_300_°C_per_s": "6.2e+12", "log10_rate_constant_per_s": {"rev-vdW-DF2": [6.7, 7.8, 8.6], "r²SCAN+rVV10": [5.3, 6.7, 7.6], "optB88-vdW": [7.2, 8.2, 9.0], "RPBE": [6.6, 7.7, 8.5], "range": [1.9, 1.5, 1.4], "range_without_RPBE": [1.9, 1.5, 1.4]}}, "backward": {"rev-vdW-DF2_zero_point_change_to_the_top_eV": 0.01, "rev-vdW-DF2_prefactor_over_the_top_at_300_°C_per_s": "8.6e+12", "log10_rate_constant_per_s": {"rev-vdW-DF2": [3.9, 5.5, 6.6], "r²SCAN+rVV10": [2.0, 4.0, 5.3], "optB88-vdW": [5.8, 7.1, 8.0], "RPBE": [4.6, 6.1, 7.2], "range": [3.8, 3.1, 2.7], "range_without_RPBE": [3.8, 3.1, 2.7]}}, "from_the_gas": {"about": "Of an ideal gas that is trapped at every collision, and then either leaves or takes this step, on 15 sites a nm².", "collisions_per_site_and_s_at_10_Pa": [4800.0, 4400.0, 4000.0], "log10_chance_per_collision": {"rev-vdW-DF2": [0.0, 0.0, 0.0], "r²SCAN+rVV10": [0.0, 0.0, 0.0], "optB88-vdW": [0.0, 0.0, 0.0], "RPBE": [0.0, 0.0, -0.1], "range": [0.0, 0.0, 0.1], "range_without_RPBE": [0.0, 0.0, 0.0]}}}, "in_rev-vdW-DF2": {"apart": {"SiH2I2*": "I to 1 Co; Si to 1 Co and 1 Si; H to 1 Co; I to 1 Co and 1 Si", "H*": "H to 1 Co and 1 Si", "SiHI2*": "I to 1 Co and 1 Si; Si to 2 Co and 3 Si; H to 1 Co; I to 1 Co"}, "along_the_path": {"before": {"eV_against_the_top_on_the_structures_mesh": -0.64, "parting_Si2–H4_Å": 2.03, "bonded": "I to 1 Co (×2); Si to 1 Co; H to 1 Co"}, "top": {"eV_against_the_top_on_the_structures_mesh": 0.0, "parting_Si2–H4_Å": 2.95, "bonded": "I to 1 Co (×2); Si to 1 Co; H to 1 Si"}, "after": {"eV_against_the_top_on_the_structures_mesh": -0.7, "parting_Si2–H4_Å": 4.42, "bonded": "I to 1 Co (×2); Si to 1 Co; H to 1 Co and 1 Si"}}, "at_the_top": {"bonds_to_the_slab_Å": {"I1–Co(s)": [2.62], "Si2–Co(s)": [2.21], "H4–Si(s)": [1.54], "I5–Co(s)": [2.67]}, "own_bonds_Å": {"I1–Si2": 2.73, "Si2–H3": 1.51, "Si2–I5": 2.72}, "bader_charge_e": -0.6, "bader_charges_e": {"I1": -0.3, "Si2": 1.18, "H3": -0.62, "H4": -0.55, "I5": -0.31}, "work_function_eV": {"clean": 4.79, "with_it": 4.75}, "d_band_centre_of_the_bonded_atoms_when_clean_eV": -1.05, "largest_move_of_a_slab_atom_Å": 0.24, "wavenumbers_cm-1": "725i 36 44 65 74 96 102 182 203 296 560 596 632 1805 2045", "structure_Å": "I1 0.00 0.00 2.50; Si2 -1.69 2.08 2.02; H3 -2.24 2.04 3.43; H4 -4.52 2.74 1.49; I5 -0.16 4.26 2.52; Co(s) 0.16 -0.95 0.06; Co(s) -2.79 2.08 0.11; Si(s) -5.09 3.20 0.12; Co(s) 0.16 5.18 0.03"}}, "doubts": ["Some of these results are doubtful; see the notes after them."], "notes_on_the_results": {"doubts": ["On PET-MAD the molecule broke as it landed in 35 of 112 tries, so it probably also has a faster way to split than this one."]}, "run_times": ["a search for a fragment's poses with the learned potential PET-MAD (101 atoms): 1,307 s on 16 vCPUs (AMD EPYC).", "a search for a step's saddles with the learned potential PET-MAD (101 atoms): 2,839 s on 16 vCPUs (AMD EPYC).", "rev-vdW-DF2 search for a saddle and its ends in our DFT code, with the learned potential PET-MAD choosing the steps, 4 runs (101 atoms): 211 to 3,264 s each on 16 vCPUs (AMD EPYC).", "rev-vdW-DF2 relaxation of a slab in our DFT code (96 atoms): 26 s on 16 vCPUs (AMD EPYC).", "rev-vdW-DF2 single point on a slab in our DFT code, with a search for lower electronic states, 3 runs (96 to 101 atoms): 18 to 900 s each on 16 vCPUs (AMD EPYC).", "r²SCAN+rVV10 single point on a slab in our DFT code, with a search for lower electronic states, 2 runs (96 to 101 atoms): 173 to 186 s each on 16 vCPUs (AMD EPYC).", "optB88-vdW single point on a slab in our DFT code, with a search for lower electronic states, 2 runs (96 to 101 atoms): 42 to 89 s each on 16 vCPUs (AMD EPYC).", "RPBE single point on a slab in our DFT code, with a search for lower electronic states, 2 runs (96 to 101 atoms): 36 to 56 s each on 16 vCPUs (AMD EPYC).", "searches for saddles and their ends with a learned potential, and not DFT (101 atoms): 17 s on one shared H100.", "rev-vdW-DF2 force constants of an adsorbate by finite differences in our DFT code (101 atoms): 410 s on 16 vCPUs (AMD EPYC)."]}